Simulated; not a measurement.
{"formula": "LaMg16Al12", "space_group": "R3m", "property": "electric field gradients and quadrupole couplings", "method": {"name": "r²SCAN", "program": "dft", "known_error": "In our tests on 74 crystals, 83 quadrupole couplings of various elements lay typically 10% from the measured ones, and within 25% four times in five, though small ones can be far off."}, "notes": ["The gradients are for atoms at rest. Vzz is the tensor's principal value of largest size. A coupling is the size of eQVzz/h, for the isotope's tabulated quadrupole moment Q (Stone, IAEA, INDC(NDS)-0833, 2021). A site's number counts its element's sites in the structure's order."], "caution": "Some of these results are doubtful; see the notes after them.", "values": {"sites": {"La": {"Vzz_1e21_V_per_m2": -1.49, "asymmetry": 0.0, "isotope": "139La", "quadrupole_coupling_size_MHz": 7.43, "highest_NQR_line_MHz": 1.59}, "Mg1": {"Vzz_1e21_V_per_m2": -0.34, "asymmetry": 0.0, "isotope": "25Mg", "quadrupole_coupling_size_MHz": 1.62, "highest_NQR_line_MHz": 0.485}, "Mg2": {"Vzz_1e21_V_per_m2": -0.52, "asymmetry": 0.01, "isotope": "25Mg", "quadrupole_coupling_size_MHz": 2.52, "highest_NQR_line_MHz": 0.755}, "Mg3": {"Vzz_1e21_V_per_m2": -0.28, "asymmetry": 0.46, "isotope": "25Mg", "quadrupole_coupling_size_MHz": 1.36, "highest_NQR_line_MHz": 0.393}, "Mg4": {"Vzz_1e21_V_per_m2": -0.89, "asymmetry": 0.85, "isotope": "25Mg", "quadrupole_coupling_size_MHz": 4.29, "highest_NQR_line_MHz": 1.16}, "Mg5": {"Vzz_1e21_V_per_m2": 0.45, "asymmetry": 0.7, "isotope": "25Mg", "quadrupole_coupling_size_MHz": 2.15, "highest_NQR_line_MHz": 0.598}, "Al1": {"Vzz_1e21_V_per_m2": -1.32, "asymmetry": 0.27, "Vzz_axis": "at 17° to its shortest bond (to Al)", "isotope": "27Al", "quadrupole_coupling_size_MHz": 4.69, "highest_NQR_line_MHz": 1.39}, "Al2": {"Vzz_1e21_V_per_m2": -0.31, "asymmetry": 0.27, "Vzz_axis": "at 88° to its shortest bond (to Al)", "isotope": "27Al", "quadrupole_coupling_size_MHz": 1.11, "highest_NQR_line_MHz": 0.329}, "Al3": {"Vzz_1e21_V_per_m2": -0.95, "asymmetry": 0.57, "Vzz_axis": "towards a neighbouring Mg", "isotope": "27Al", "quadrupole_coupling_size_MHz": 3.36, "highest_NQR_line_MHz": 0.954}}}, "structure": {"cell": {"a": 15.052, "c": 8.977}, "sites": [["La", "3a", 0, 0, 0.0008], ["Mg", "3a", 0, 0, 0.3797], ["Mg", "9b", 0.1337, 0.8663, 0.9242], ["Mg", "9b", 0.2186, 0.7814, 0.1567], ["Mg", "9b", 0.2222, 0.7778, 0.5381], ["Mg", "18c", 0.0062, 0.3072, 0.6799], ["Al", "9b", 0.0615, 0.9385, 0.6814], ["Al", "9b", 0.1207, 0.8793, 0.4405], ["Al", "18c", 0.1506, 0.4817, 0.8584]], "relaxed_in": "r²SCAN", "starting_structure": "a calculated one from the Alexandria database"}, "ground_state": {"method": "r²SCAN", "program": "dft", "energy_above_hull_meV_per_atom": 18, "magnetic_order": "none"}, "notes_on_the_results": {"notes": ["At Al2, a coarser mesh of k-points changes the gradient by 11%.", "By Löwdin's projections, Al1's p orbital along the axis of Vzz holds 0.96 electrons, and the two across it 1.00 each on average; Al2's p orbital along the axis of Vzz holds 1.05 electrons, and the two across it 1.01 each on average; Al3's p orbital along the axis of Vzz holds 1.03 electrons, and the two across it 0.97 each on average. These counts move charge from anions to cations, so they compare only between sites with like neighbours, and to about 0.03 electron. In our tests an imbalance of under 0.2 electron followed the gradient poorly.", "At La, Mg1, Mg2, Mg3, Mg4 and Mg5, a coarser mesh of k-points may change the gradient by up to a quarter, or by 0.04 × 10²¹ V/m² where it is small.", "Where the asymmetry is near 1, Vzz's sign and axis say little.", "The remaining notes are on the crystal's structure and ground state.", "Another structure of this formula, one from the Materials Project in space group I-43m, lies 6 meV per atom below the crystal."]}, "run_times": {"this_property": ["r²SCAN single point with electric field gradients, 2 runs (29 atoms): 9 s (5×5×5 k-mesh) and 36 s (6×6×6 k-mesh) on 16 vCPUs.", "r²SCAN single point (29 atoms, 175 k-points): 31 s on 16 vCPUs (Intel Xeon).", "Together these used 20 vCPU-minutes."]}}